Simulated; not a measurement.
{"formula": "Ba2N2Se", "space_group": "C2/c", "property": "magnetic ordering temperature, exchange couplings and magnons", "method": {"name": "r²SCAN linear response, with a classical Monte Carlo", "program": "The DFT code and UppASD 6.0.2", "known_error": "Our tests had too few crystals with such spins to give its error."}, "notes": ["The spins are turned slightly, with all the electrons free to relax, and the energy is mapped on E = −Σ J e·e over pairs of unit vectors, so a positive J favours parallel spins.", "The response is on a k-mesh of 75 points, with 212 empty bands and a smearing of 0.05 eV.", "The Curie–Weiss temperature is much rougher than an ordering temperature, and can have the wrong sign where couplings compete.", "With the same couplings, quantum spins S would have mean-field and Curie–Weiss temperatures (S + 1)/S times as large as these classical ones.", "The remaining notes are on the crystal's structure and ground state.", "r²SCAN+rVV10 can choose the wrong magnetic order, or give one to a crystal that really has none."], "caution": "Some of these results are doubtful; see the notes after them.", "structure": {"cell": {"a": 15.102, "b": 4.491, "c": 7.69, "beta": 102.4}, "sites": [["Ba", "8f", 0.1334, 0.2144, 0.138], ["N", "8f", 0.2287, 0.3523, 0.5253], ["Se", "4e", 0, 0.7186, 0.25]], "relaxed_in": "r²SCAN+rVV10", "starting_structure": "a calculated one from the Alexandria database"}, "values": {"neel_temperature_K": null}, "ground_state": {"method": "r²SCAN+rVV10", "program": "dft", "energy_above_hull_meV_per_atom": 45, "magnetic_order": "antiferromagnetic"}, "notes_on_the_results": {"notes": ["None of the figures below is given as a value, since its spins lie on molecules or small clusters, whose atoms turn together, and the model takes each atom for a spin of its own.", "In this calculation it is an insulator. Its spins are N 0.77 μB, with what they induce around them.", "The chief couplings in meV, each with the first atom's number of such neighbours and how their spins lie: N–N +214.8 (1 at 1.23 Å, parallel), −8.5 (1 at 3.67 Å, opposed), −0.40 to +0.09 (4 at 4.06 Å, half opposed), −11.3 (2 at 4.49 Å, opposed), −12.8 (1 at 5.47 Å, opposed), +1.1 (2 at 8.98 Å, parallel), 0.0 (2 at 8.98 Å, 75% opposed).", "All of one atom's couplings add up to: N +263 meV. In such a sum each counts as positive where it favours this order. The model fades them out between 7 and 14 Å, and each sum is of the faded ones, though the chief couplings are given whole. In the model, parallel spins lie 46 meV per spin above this order, with the structure held.", "This order isn't quite stable in the model, but cooling it in UppASD finds nothing that is lower by a thousandth of its energy.", "In a classical Monte Carlo (UppASD) it orders at 38 K, against 1020 K in mean field. Many other orders have almost the same energy, and the order in which the simulated sample began may only be frozen in, so the Monte Carlo's figure is an upper bound. The Curie–Weiss temperature is +661 K for these classical spins.", "Magnons, by UppASD's linear spin-wave theory without anisotropy: their band is 1240 meV wide, and long waves travel at 87 km/s in the fastest direction. The long waves' speed in the slowest direction couldn't be settled. But the long waves depend too much on distant couplings for that to be given as a value. The highest magnons lie above this calculation's gap of about 0.67 eV, though the theory assumes that they lie far below the electrons' own excitations. So their bandwidth may be far too high.", "The remaining notes are on the crystal's structure and ground state.", "In its magnetic order, a distortion shifts atoms by up to 0.01 Å, which is averaged out in the structure that is given.", "Where a spin is spread over several atoms, as here, the gap in r²SCAN+rVV10 was typically about half of HSE06's in our tests."]}, "run_times": {"this_property": ["r²SCAN single point (20 atoms, 36 k-points, spin-polarised, light settings): 33 s on 16 vCPUs (Intel Xeon).", "r²SCAN single point with exchange couplings (20 atoms, 75 k-points, spin-polarised): 27 min on 32 vCPUs (Intel Xeon).", "UppASD, classical Heisenberg Monte Carlo temperature scan with the model's ground state and spin waves (8 spins and 716 couplings per cell, supercells of some thousands of spins): 18 s on 16 vCPUs (AMD EPYC).", "Together these used 15 vCPU-hours."]}}